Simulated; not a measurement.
{"formula": "SrCrF6", "space_group": "C2/m", "property": "magnetic ground state among collinear orders", "method": {"name": "r²SCAN+U (U = 1 eV on Cr)", "program": "dft", "known_error": "On oxides and halides with a U in our tests, it told rightly whether a magnet has a net moment or is an antiferromagnet in 158 of 184, missed measured ordered moments by 0.3 μB on average, and gave an order to 10 of 11 that really have none."}, "notes": ["The moments are spins alone, and a site's is that within a sphere whose radius is about 0.4 of its atom's shortest bond.", "In our tests on five chlorides and bromides, the gap in r²SCAN with a U was up to 1.5 eV too narrow. We have tested no fluoride, whose gap may be several eV too narrow.", "With a U, an order of the d orbitals can distort a crystal far more than it really does."], "caution": "Some of these results are doubtful; see the notes after them.", "structure": {"cell": {"a": 6.209, "b": 7.191, "c": 4.6, "beta": 103.1}, "sites": [["Sr", "2a", 0, 0, 0], ["Cr", "2d", 0, 0.5, 0.5], ["F", "4i", 0.219, 0, 0.5764], ["F", "8j", 0.1013, 0.3251, 0.7798]], "relaxed_in": "r²SCAN+U (U = 1 eV on Cr)", "starting_structure": "a measured one from the Crystallography Open Database"}, "values": {"magnetic_order": "ferromagnetic", "kind_of_order_is_decided_in_this_method": false, "net_moment_μB_per_formula_unit": 2.0, "magnetisation_T": 0.23, "site_moments_μB": {"Cr": 1.62}, "list_of_orders": [{"order": "parallel spins", "energy_meV_per_magnetic_atom": 0}, {"order": "spins opposed in none of the Cr–Cr pairs at 4.60 Å and half at 4.75 Å", "energy_meV_per_magnetic_atom": 0.6}, {"order": "spins opposed in all of the Cr–Cr pairs at 4.60 Å and none at 4.75 Å", "energy_meV_per_magnetic_atom": 0.8}, {"order": "spins opposed in half of the Cr–Cr pairs at 4.60 Å and half at 4.75 Å", "energy_meV_per_magnetic_atom": 1.1}]}, "ground_state": {"method": "r²SCAN+U", "program": "dft", "energy_above_hull_meV_per_atom": 0}, "notes_on_the_results": {"notes": ["By their coarse meshes of k-points, the list's energies can be several meV off.", "The crystal's relaxation began in space group R-3m with 8 atoms in the primitive cell, and didn't keep that symmetry.", "The magnetic order is undecided, since the lowest states are too close to rank with confidence. One of them has opposed spins and no net moment, and the values are for another.", "This is the lowest state found from eight collinear starts. The list's distances and energies, per Cr, are from rougher runs with fewer k-points, on the structure relaxed from parallel spins. With the full k-points, and relaxed only where that promised a gain, the best other state lies 0.6 meV per Cr higher. The gap depends on the order: in r²SCAN+U and on the same k-points, another state, with opposed spins and no net moment, has a gap that is 0.14 eV wider. In the rougher runs, an opposed order at +1.7 meV per Cr has a gap in r²SCAN+U that is 0.25 eV wider than parallel spins'. The list leaves out further states, from +1.3 up.", "The electrons with a U may settle in several states, and this is the lowest that a search found in this cell. The orbitals with a U have less symmetry than the starting structure, and the atoms were free to follow. A run that starts from free atoms' orbitals, with high parallel spins, ends instead in a metal. Before DFT's relaxation, which may have begun from a structure that a learned potential had relaxed, that lies 29 meV per atom above the lowest state that a search of the orbitals finds."]}}